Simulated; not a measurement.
{"formula": "La2MgSnN", "space_group": "P4/mmm", "property": "Bader charges", "method": {"name": "r²SCAN, with Bader's analysis of the density", "program": "our DFT code", "known_error": "In our tests on over 100 crystals, our DFT code's and VASP's mean charges of an element differed by 0.01 e in the median, and by about 0.3 e at most, in perchlorates, where our DFT code's match a calculation with all the electrons."}, "notes": ["A Bader charge is not an oxidation state: in a salt it's usually smaller, and in an alloy it also counts how the atoms share the space.", "Our own script averages the atoms' charges, and gives any maximum of the density on a bond between two like atoms of a non-metal or metalloid to those atoms.", "Electrons between the atoms, as in an electride, count as an atom's unless the density has a maximum there.", "The values leave out spin–orbit coupling."], "values": {"mean_charges_e": {"La": 1.42, "Mg": 1.43, "Sn": -2.18, "N": -2.09}, "mean_basin_volumes_Å3": {"La": 23.3, "Mg": 8.8, "Sn": 45.5, "N": 18.3}}, "structure": {"cell": {"a": 5.153, "c": 4.489}, "sites": [["La", "2e", 0, 0.5, 0.5], ["Mg", "1a", 0, 0, 0], ["Sn", "1c", 0.5, 0.5, 0], ["N", "1b", 0, 0, 0.5]], "relaxed_in": "r²SCAN", "starting_structure": "a calculated one from the Alexandria database"}, "ground_state": {"method": "r²SCAN", "program": "our DFT code", "energy_above_hull_meV_per_atom": 54, "magnetic_order": "none"}, "run_times": {"this_property": ["Our DFT code, r²SCAN single point with Bader charges (5 atoms, 700 k-points): 14 s on 4 vCPUs (AMD EPYC)."]}}